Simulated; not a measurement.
{"formula": "Ba5In3", "space_group": "P4/ncc", "property": "electric field gradients and quadrupole couplings", "method": {"name": "r²SCAN", "program": "dft", "known_error": "In our tests on 74 crystals, none a known magnet or with a U, 83 quadrupole couplings lay typically 10% from the measured ones, but small ones can be far off, and in four salts with nearly degenerate d orbitals Fe's Mössbauer splittings were mostly 1.6 to 3 times too large."}, "notes": ["The gradients are for atoms at rest. Vzz is the tensor's principal value of largest size. A coupling is the size of eQVzz/h, for the isotope's tabulated quadrupole moment Q (Stone, IAEA, INDC(NDS)-0833, 2021). A site's number counts its element's sites in the structure's order.", "Spin–orbit coupling is left out, which can move the gradients at and beside In. In our tests it moved some heavy elements' by next to nothing, and Bi's in Bi₂Se₃ by over half.", "The gradients are those of the magnetic state, whose order, uneven filling of the orbitals or slight distortion can give a site a gradient or an asymmetry that the structure's symmetry forbids. Where it makes a site's atoms differ, the largest is given. An NQR line leaves out the hyperfine field of that order, which would split it."], "caution": "Some of these results are doubtful; see the notes after them.", "structure": {"origin_choice": 2, "cell": {"a": 9.12, "c": 17.706}, "sites": [["Ba", "4c", 0.25, 0.25, 0.2279], ["Ba", "16g", 0.0583, 0.5811, 0.1061], ["In", "4c", 0.25, 0.25, 0.0114], ["In", "8f", 0.1404, 0.8596, 0.25]], "relaxed_in": "r²SCAN", "starting_structure": "a calculated one from the Alexandria database"}, "values": {"sites": {"Ba1": {"Vzz_1e21_V_per_m2": 4.05, "asymmetry": 0.0, "isotope": "137Ba", "quadrupole_coupling_size_MHz": 23.1, "highest_NQR_line_MHz": 11.6}, "Ba2": {"Vzz_1e21_V_per_m2": -2.41, "asymmetry": 1.0, "isotope": "137Ba", "quadrupole_coupling_size_MHz": 13.8, "highest_NQR_line_MHz": 7.93}, "In1": {"Vzz_1e21_V_per_m2": -2.36, "asymmetry": 0.0, "Vzz_axis": "along c (towards a neighbouring Ba)", "isotope": "115In", "quadrupole_coupling_size_MHz": 44.1, "highest_NQR_line_MHz": 7.35}, "In2": {"Vzz_1e21_V_per_m2": -8.79, "asymmetry": 0.19, "Vzz_axis": "at right angles to c (towards a neighbouring In)", "isotope": "115In", "quadrupole_coupling_size_MHz": 164, "highest_NQR_line_MHz": 27.3}}}, "ground_state": {"method": "r²SCAN", "program": "dft", "energy_above_hull_meV_per_atom": 20, "magnetic_order": "ferromagnetic"}, "notes_on_the_results": {"notes": ["By Löwdin's projections, In1's p orbital along the axis of Vzz holds 0.84 electrons, and the two across it 0.82 each on average; In2's p orbital along the axis of Vzz holds 0.81 electrons, and the two across it 0.77 each on average. These counts move charge from anions to cations, so they compare only between sites with like neighbours, and to about 0.03 electron. In our tests an imbalance of under 0.2 electron followed the gradient poorly.", "At Ba1 and Ba2, a coarser mesh of k-points may change the gradient by up to a quarter, or by 0.04 × 10²¹ V/m² where it is small.", "Where the asymmetry is near 1, Vzz's sign and axis say little.", "The remaining notes are on the crystal's structure and ground state.", "DFT often gives a metal weak moments that the real one lacks, so this one's may not be real."]}, "run_times": {"this_property": ["r²SCAN single point with electric field gradients, 2 runs (32 atoms, spin-polarised): 4.0 min (75 k-points) and 6.7 min (64 k-points) on 16 vCPUs (Intel Xeon).", "r²SCAN single point (32 atoms, 64 k-points, spin-polarised): 10 min on 16 vCPUs (Intel Xeon).", "Together these used 5.6 vCPU-hours."]}}